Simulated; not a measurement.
{"compound": "Fe(thd)3", "formula": "C33H57FeO6", "g_per_mol": 605.7, "ligands_with_charges_guessed_from_their_bond_lengths": {"thd": "CC(C)(C)C(=O)C=C([O-])C(C)(C)C, bound by 2 O in the start"}, "crystal": "This packing is hypothetical. The start is the measured structure of Sc(thd)3 (at 173 K, Aaron J. Rossini and Robert W. Schurko, 2006, doi:10.1021/ja060477w; COD 4110801), with its Sc replaced by Fe. A real crystal of the compound, if there is one, may pack or join in another way, which would probably make it less volatile. Some of its sites were disordered, and only one of each was kept. As it's used here, it's in C2/c and is made of molecules, with 4 C33H57FeO6 in a primitive cell.", "method": "Plane-wave PAW DFT in VASP 6.6.1, at 520 eV, without spin–orbit coupling. rev-vdW-DF2 relaxed the crystal, with its cell and in its starting symmetry unless a mode at Γ proved clearly unstable, and the free molecule. r²SCAN-D4, r²SCAN+rVV10 and, in all but the dearest crystals, PBE0-D4 are single points on those structures. The compound is taken to stay this crystal and to evaporate whole: melting, other crystal forms, the loss of a ligand and decomposition weren't calculated, so a value doesn't show that it can be sublimed. Each molecule is in a cube that keeps it over 9 Å from its images, with a dipole correction. The crystal's k-mesh is 2×2×1 for its energies, in a primitive cell of 13.2×13.2×22.7 Å, and repeats over at least 10.5 Å for its relaxation. This crystal has no PBE0-D4, as it would probably have taken over 10 hours on the one machine of 32 CPUs that a run has. No larger or smaller molecule was tried in the vapour. Its vibrations weren't calculated, so it has no vapour pressure, and the crystal's stability is untested.", "known_errors": ["In a check against measurements, rev-vdW-DF2 met our marks for enthalpies and temperatures, but missed our mark for changes between like compounds. They're mostly halides, carbonyls, cyclopentadienyls and β-diketonates, with no amide or alkoxide. Some vibrations, single points and gases' shapes were redone after its first scores.", "On 69 measured crystals the enthalpy's mean error was 13% in rev-vdW-DF2, 13% in r²SCAN-D4, 19% in r²SCAN+rVV10 and 11% in PBE0-D4, with biases of +8%, +3%, +17% and +3%. Part of that is the measurements', as two of one compound differ by 13% on average, in the 39 that have several. In rev-vdW-DF2 the change between 92 like pairs was off by 14 kJ/mol (81% of its mean size), with the right sign in 40 of the 53 changes of 10 kJ/mol or more.", "On 29, the kelvins at which a measured pressure is reached were off by 8%, 12%, 8% and 12%, in that order of methods, and the pressures by a mean 1.0, 1.6, 1.0 and 1.7 powers of ten. For the 16 metal-organics, hypothetical packings included, log10 of the calculated pressure over the measured one averaged +1.2, +1.9, +0.1 and +2.4, and 9 M(acac)3's entropies of sublimation were 12 to 20% too high, which r²SCAN+rVV10's high enthalpies offset.", "Hypothetical packings were off by 24% in 25 enthalpies and 15% in 6 temperatures, in rev-vdW-DF2. The worst temperature, ZrBr4's, was off by -44%.", "A second DFT program, our DFT code, repeated 44 early crystals' static energies on the same structures. It differed by a mean 1.5% in r²SCAN+rVV10, but was always lower in rev-vdW-DF2: by 4 to 7% for compounds with carbon, and by up to 18% for halides.", "In small crystals, 680 eV (six tested) or finer grids (five) moved the static energies by 0.6% at most. Another 3 Å on the least vacuum and the mesh's least repeat (eleven) moved them by up to 0.3%, or 2% in SbI3. A larger cell for the vibrations moved six crystals' entropies by up to 1.6%, and their lowest optical modes by up to 7%, but in 39 whose first cell had forces of over 0.04 eV/Å it moved the entropy by up to 6%, and in 17 of those a low mode by 10 to 58%. ", "For a random 30 early molecules of over 35 atoms, a longer search of the gas's shapes, from another seed, gained at most 0.6 kJ/mol (0.3% of the static energy). "], "spin": {"net_unpaired_electrons": "5", "about": "The lowest that was found in r²SCAN, for the molecule relaxed in each of its lower spins. It's held in both phases, with the crystal's molecules parallel.", "others_in_kJ_per_mol_above_it": {"1": 20, "3": 61}}, "sublimation": [{"change": "Fe(thd)3, crystal → Fe(thd)3, gas", "static_energy_kJ_per_mol": {"rev-vdW-DF2": 155.4, "r²SCAN-D4": 136.3, "r²SCAN+rVV10": 160.4, "range": "24.1 kJ/mol, 16% of their mean size"}, "enthalpy_at_298_K_kJ_per_mol_guessed_as_2RT_less": {"rev-vdW-DF2": 150.4, "r²SCAN-D4": 131.4, "r²SCAN+rVV10": 155.4, "range": "24.0 kJ/mol, 16% of their mean size"}}], "parts_of_the_first_static_energy_kJ_per_mol": {"parting_the_rigid_molecules_in_rev-vdW-DF2": 161.1, "their_relaxing_in_the_gas_in_rev-vdW-DF2": -5.7, "the_D4_term_of_r²SCAN-D4": 100.9}, "in_rev-vdW-DF2": {"mean_bonds_Å": {"relaxed_crystal": {"Fe–O": 2.014}, "gas": {"Fe–O": 2.011}}, "crystal": {"density_g_per_cm3": 1.11, "short_contacts_between_molecules_Å": {"H···H": 2.11, "C···H": 2.78, "C···C": 3.39, "Fe···C": 4.2}, "space_group": "C2/c", "hall_symbol": "-C 2yc", "cell_Å_and_degrees": [20.168, 17.131, 22.774, 90.0, 112.875, 90.0], "fractional_sites": "Fe 0.5000 0.5623 0.2500; Fe 0.5000 0.0581 0.2500; O 0.4494 0.6358 0.2874; O 0.5799 0.5652 0.3376; O 0.9463 0.9751 0.2725; O 0.4294 0.0644 0.2928; O 0.5592 0.1308 0.3190; O 0.4410 0.9708 0.1944; C 0.5093 0.6002 0.3959; C 0.0000 0.8616 0.2500; C 0.4526 0.6347 0.3450; C 0.5710 0.5687 0.3903; C 0.9497 0.9005 0.2683; C 0.3899 0.7617 0.3356; C 0.8201 0.1362 0.3106; C 0.3958 0.6724 0.4241; C 0.7041 0.5698 0.4520; C 0.6324 0.4457 0.4343; C 0.6242 0.5466 0.5113; C 0.8987 0.8817 0.3510; C 0.9010 0.7667 0.2839; C 0.8186 0.8796 0.2345; C 0.3903 0.6756 0.3551; C 0.6325 0.5339 0.4480; C 0.8929 0.8556 0.2845; C 0.5127 0.0970 0.3964; C 0.5000 0.8571 0.2500; C 0.4453 0.0707 0.3528; C 0.5663 0.1263 0.3776; C 0.4453 0.8962 0.2002; C 0.8134 0.5762 0.3291; C 0.8994 0.5695 0.4432; C 0.3849 0.9543 0.3706; C 0.1331 0.7487 0.4189; C 0.6511 0.1372 0.4950; C 0.6989 0.1280 0.4087; C 0.3131 0.8769 0.1510; C 0.3922 0.7628 0.1530; C 0.3868 0.8773 0.0834; C 0.8862 0.5441 0.3751; C 0.6373 0.1592 0.4260; C 0.3850 0.8517 0.1476; H 0.5073 0.6018 0.4428; H 0.0000 0.7982 0.2500; H 0.4398 0.7916 0.3662; H 0.3442 0.7920 0.3406; H 0.3848 0.7670 0.2860; H 0.7733 0.1679 0.3122; H 0.8172 0.0751 0.3248; H 0.8169 0.1363 0.2613; H 0.4451 0.7012 0.4572; H 0.3947 0.6121 0.4404; H 0.3495 0.7035 0.4273; H 0.7493 0.5399 0.4894; H 0.7070 0.6323 0.4643; H 0.7101 0.5639 0.4063; H 0.6762 0.4169 0.4737; H 0.6399 0.4355 0.3896; H 0.0810 0.9188 0.4299; H 0.6707 0.5210 0.5505; H 0.5753 0.5186 0.5120; H 0.6223 0.6092 0.5218; H 0.8557 0.8539 0.3622; H 0.9510 0.8641 0.3880; H 0.8938 0.9455 0.3533; H 0.8583 0.7393 0.2957; H 0.9531 0.7469 0.3196; H 0.8960 0.7439 0.2372; H 0.7757 0.8513 0.2456; H 0.8125 0.8611 0.1862; H 0.8113 0.9433 0.2343; H 0.0223 0.5979 0.4467; H 0.5000 0.7936 0.2500; H 0.8045 0.5620 0.2796; H 0.8108 0.6402 0.3333; H 0.7695 0.5505 0.3402; H 0.9054 0.6334 0.4488; H 0.9475 0.5419 0.4791; H 0.8530 0.5525 0.4544; H 0.3410 0.9309 0.3831; H 0.4361 0.9289 0.4036; H 0.3759 0.9356 0.3219; H 0.0895 0.7726 0.4314; H 0.1233 0.7665 0.3698; H 0.1842 0.7751 0.4512; H 0.6513 0.0734 0.5012; H 0.1107 0.6625 0.5110; H 0.7042 0.1595 0.5271; H 0.7036 0.0640 0.4143; H 0.7502 0.1544 0.4403; H 0.6895 0.1419 0.3590; H 0.3068 0.9407 0.1475; H 0.2679 0.8497 0.1115; H 0.3103 0.8580 0.1962; H 0.4421 0.7423 0.1491; H 0.3467 0.7359 0.1136; H 0.3913 0.7398 0.1978; H 0.3814 0.9410 0.0775; H 0.3428 0.8489 0.0439; H 0.4381 0.8600 0.0803"}, "gas": {"Fe(thd)3": {"search": "The learned potential OrbMol-v2 relaxed 32 shaken starts, with any groups turned, and no other isomer tried. DFT relaxed the shape that it has in the crystal's start, and the potential's lowest. They ended within 0.3 kJ/mol.", "ligand_atoms_at_bonding_distance": "Fe has 6 O", "dipole_D_in_r²SCAN": 1.84, "structure_Å": "Fe -0.332 0.450 0.136; O -1.668 1.378 -1.001; O -1.851 -0.775 0.630; O -0.417 1.444 1.851; O 1.145 1.731 -0.342; O 0.122 -0.640 -1.521; O 0.951 -0.813 1.083; C -3.162 -0.434 -1.316; C 1.803 2.274 1.870; C 1.656 -2.242 -0.675; C -2.618 0.815 -1.660; C -2.773 -1.162 -0.173; C 0.587 1.934 2.488; C 2.019 2.182 0.481; C 0.909 -1.635 -1.701; C 1.636 -1.809 0.663; C -3.568 3.003 -2.357; C -1.925 1.786 -3.827; C -4.280 0.948 -3.610; C -4.035 -2.332 1.619; C -2.314 -3.555 0.247; C -4.526 -2.940 -0.768; C -0.882 3.021 4.172; C 1.552 2.746 4.723; C 0.070 0.725 4.584; C 3.008 3.721 -1.200; C 3.913 1.391 -0.899; C 4.371 3.151 0.831; C -0.444 -2.497 -3.601; C 1.908 -3.331 -3.355; C 1.497 -0.943 -4.005; C 1.442 -3.036 2.806; C 3.382 -1.480 2.403; C 3.285 -3.698 1.237; C -3.121 1.619 -2.867; C -3.434 -2.494 0.209; C 0.357 2.121 3.994; C 3.338 2.624 -0.170; C 0.985 -2.125 -3.157; C 2.450 -2.523 1.757; H -3.962 -0.833 -1.930; H 2.596 2.682 2.487; H 2.282 -3.089 -0.931; H -4.424 2.911 -1.669; H -3.877 3.632 -3.207; H -2.748 3.503 -1.824; H -2.218 2.416 -4.682; H -1.593 0.809 -4.217; H -1.076 2.256 -3.311; H -5.159 0.813 -2.961; H -3.992 -0.034 -4.018; H -4.585 1.582 -4.457; H -4.458 -3.291 1.958; H -4.841 -1.581 1.619; H -3.264 -2.012 2.333; H -2.729 -4.525 0.565; H -1.523 -3.257 0.950; H -1.859 -3.685 -0.749; H -4.943 -3.904 -0.435; H -4.130 -3.084 -1.786; H -5.355 -2.217 -0.814; H -0.701 4.026 3.759; H -1.116 3.125 5.243; H -1.751 2.588 3.659; H 1.790 3.748 4.335; H 1.311 2.850 5.793; H 2.453 2.117 4.646; H -0.169 0.815 5.656; H 0.947 0.066 4.480; H -0.778 0.253 4.067; H 3.923 4.015 -1.739; H 2.599 4.616 -0.705; H 2.269 3.359 -1.927; H 4.841 1.667 -1.426; H 3.189 1.002 -1.629; H 4.149 0.585 -0.185; H 5.288 3.436 0.293; H 4.645 2.386 1.576; H 4.006 4.043 1.364; H -0.446 -2.767 -4.669; H -0.820 -3.362 -3.030; H -1.132 -1.655 -3.443; H 1.906 -3.622 -4.417; H 1.574 -4.203 -2.770; H 2.948 -3.101 -3.075; H 1.507 -1.222 -5.071; H 2.524 -0.666 -3.714; H 0.852 -0.063 -3.872; H 1.981 -3.499 3.648; H 0.771 -3.794 2.370; H 0.826 -2.209 3.188; H 3.917 -1.931 3.254; H 2.808 -0.613 2.760; H 4.133 -1.121 1.679; H 3.837 -4.152 2.075; H 4.024 -3.374 0.487; H 2.654 -4.483 0.790"}}}, "run_times": ["r²SCAN single point on a molecule, to choose its spin, in VASP, 6 runs (97 atoms): 210 to 575 s each on 32 vCPUs (AMD EPYC, Intel Xeon).", "rev-vdW-DF2 relaxation of a molecule in VASP, 4 runs (97 atoms): 3,690 to 6,999 s each on 32 vCPUs (AMD EPYC).", "rev-vdW-DF2 relaxation of a crystal and its cell in VASP (388 atoms): 8,733 s on 32 vCPUs (AMD EPYC).", "single points on a crystal, up to r²SCAN+rVV10, in VASP (388 atoms): 9,916 s on 32 vCPUs (AMD EPYC).", "rev-vdW-DF2 single point on a molecule in its crystal's shape, in VASP, 2 runs (97 atoms): 2,159 to 3,222 s each on 32 vCPUs (AMD EPYC).", "a search of a molecule's shapes, with the learned potential OrbMol-v2 (97 atoms): 384 s on 8 vCPUs (AMD EPYC).", "single points on a molecule, up to r²SCAN+rVV10, in VASP (97 atoms): 4,751 s on 32 vCPUs (AMD EPYC).", "single points on a molecule, up to PBE0, in VASP (97 atoms): 5,243 s on 32 vCPUs (AMD EPYC)."]}